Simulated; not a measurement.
{"formula": "Ge2P2S6", "space_group": "Pc", "property": "one free layer's structure and bands, and the energy to peel it off the crystal", "method": {"name": "r²SCAN+rVV10, with HSE06 for the gap that is marked so", "program": "dft", "known_error": "In our tests its exfoliation energies lay within the wide scatter of measurements for three crystals and 35% under the one measurement for a fourth, the gaps of 11 monolayers were on average a fifth narrower than tunnelling spectra give on a substrate (which itself narrows them), and the ionisation energies of three dichalcogenides were within 0.15 eV of the usual values on a substrate, so that with the narrow gaps their affinities came out 0.4 to 0.6 eV too large, while wide-gap BN's ionisation energy was 1.5 eV too small. Those tests were all without HSE06."}, "notes": ["Energies are for each Å² that the layer has in the crystal.", "Here k is in the reciprocal vectors of the layer's cell.", "The layer's values leave out spin–orbit coupling.", "The layer was relaxed with about 14 Å of vacuum between its images, keeping its symmetry, and wasn't tested for distortions or unstable vibrations. Its cell is converged to about 0.3% by its stress, with any steps made between relaxations in fixed cells.", "The space group and the ground state are the bulk crystal's, as are the sizes of the errors in the later notes, though their warnings about the method hold for the layer too.", "The remaining notes are on the crystal's structure and ground state.", "The gap in r²SCAN+rVV10 is typically 20 to 30% too narrow, by our tests."], "caution": "Some of these results are doubtful; see the notes after them.", "structure": {"free_layer": {"layer_group_in_its_standard_setting": "p11a", "cell": {"a": 6.434, "b": 10.68, "gamma": 94.34}, "columns": ["element", "x", "y", "height_Å"], "atoms": [["Ge", 0.4676, 0.0641, -2.205], ["Ge", 0.4697, 0.4802, -0.763], ["Ge", 0.9697, 0.9802, 0.763], ["Ge", 0.9676, 0.5641, 2.205], ["P", 0.9926, 0.1371, -2.417], ["P", 0.0969, 0.2501, -0.633], ["P", 0.5969, 0.7501, 0.633], ["P", 0.4926, 0.6371, 2.417], ["S", 0.2356, 0.1647, -3.7], ["S", 0.7347, 0.2098, -3.163], ["S", 0.959, 0.9586, -1.704], ["S", 0.0977, 0.4345, -1.104], ["S", 0.3856, 0.7011, -0.805], ["S", 0.3838, 0.193, -0.215], ["S", 0.8838, 0.693, 0.215], ["S", 0.8856, 0.2011, 0.805], ["S", 0.5977, 0.9345, 1.104], ["S", 0.459, 0.4586, 1.704], ["S", 0.2347, 0.7098, 3.163], ["S", 0.7356, 0.6647, 3.7]], "relaxed_in": "r²SCAN+rVV10"}, "bulk_crystal": {"cell": {"a": 6.398, "b": 7.442, "c": 11.456, "beta": 123.29}, "sites": [["Ge", "2a", 0, 0.0947, 0], ["Ge", "2a", 0.4294, 0.3554, 0.4645], ["P", "2a", 0.8321, 0.1365, 0.2346], ["P", "2a", 0.8292, 0.3556, 0.3659], ["S", "2a", 0.0524, 0.4567, 0.8591], ["S", "2a", 0.2018, 0.0715, 0.3388], ["S", "2a", 0.4757, 0.4519, 0.276], ["S", "2a", 0.649, 0.0689, 0.7574], ["S", "2a", 0.6759, 0.2262, 0.0384], ["S", "2a", 0.9667, 0.2328, 0.5529]], "relaxed_in": "r²SCAN+rVV10", "starting_structure": "a guess, made by putting other elements into another crystal's structure, and relaxing or resizing it with learned potentials"}}, "values": {"exfoliation_energy_meV_per_Å2": 20.3, "exfoliation_energy_meV_per_atom": 62, "layer_band_gap_eV": 2.8, "layer_gap_is_direct": null, "layer_least_direct_gap_eV": 2.81, "layer_least_direct_gap_at": "k = (0.5, −0.5)", "layer_band_gap_hse06_eV": 3.33, "layer_ionisation_energy_eV": 6.25, "layer_electron_affinity_eV": 3.45, "layer_magnetic_order": "none", "layer_thickness_between_outermost_nuclei_Å": 7.4, "layer_strain_when_freed_percent": {"least": -0.5, "greatest": 12.4}, "layer_spacing_in_the_crystal_Å": 7.44, "shortest_contact_between_layers_Å": 3.25}, "ground_state": {"method": "r²SCAN+rVV10", "program": "dft", "energy_above_hull_meV_per_atom": 19, "magnetic_order": "none"}, "notes_on_the_results": {"notes": ["The layer changes its shape when it's freed, with atoms moving by up to 0.7 Å.", "The layer's gap comes out indirect, with its valence top at a point near k = (0.47, 0.08) and its conduction bottom at k = (0.5, −0.5), but by under 0.1 eV, too little for the method to settle.", "In HSE06, by the DFT code, at the same positions and without spin–orbit coupling, the layer's gap is 3.33 eV, direct or nearly so. The crystal's gap in HSE06 is 2.89 eV.", "The shortest contact between the crystal's layers is Ge–S, which may be partly a chemical bond, unlike those in the van der Waals crystals of our tests."]}, "run_times": {"this_property": ["r²SCAN+rVV10 single point, 5 runs (20 atoms): from 11 s (48 k-points) to 14 s (12 k-points, cell with vacuum) on 16 vCPUs (AMD EPYC), summing to 65 s.", "r²SCAN+rVV10 relaxation in a fixed cell, 11 runs (20 atoms, 12 k-points, cell with vacuum): from 23 s to 31 s (both of those: 7 steps) on 16 vCPUs (AMD EPYC), summing to 5.0 min.", "r²SCAN+rVV10 single point with band energies, 3 runs (20 atoms, 12 k-points, cell with vacuum): from 43 s (bands at 29 k-points) to 49 s (bands at 37 k-points) on 16 vCPUs (AMD EPYC), summing to 2.3 min.", "HSE06 single point with band energies (20 atoms, 4 k-points, bands at 4 k-points, cell with vacuum): 57 s on 32 vCPUs (AMD EPYC).", "HSE06 single point with band energies (20 atoms, 24 k-points, bands at 3 k-points): 57 s on 16 vCPUs (AMD EPYC).", "Together these used 3.0 vCPU-hours."]}}